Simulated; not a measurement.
{"formula": "Cs3Re3S4I4", "space_group": "Fm-3m", "property": "vacancy", "of": {"defect": "I vacancy", "site": ["I", "24e", 0.2928, 0, 0], "charge": 0}, "method": {"name": "r²SCAN+rVV10 supercell, relaxed in a fixed cell", "program": "dft", "known_error": "In 25 pure metals the vacancy's energy was 0.3 eV from the measured one on average and up to 1.1 eV off, and five vacancies other than O's in compounds with a gap were 0.2 to 1.1 eV too low; no alloy or metallic compound was checked, and of magnetic compounds only two oxides, whose O vacancies were 0.3 and 0.9 eV too high."}, "notes": ["It is in a supercell of 84 atoms that repeats every 11.2 Å.", "In the compound the chemical potential of I is at most its element's, and wherever it is lower, the vacancy costs less by as much.", "Only the neutral defect was calculated, though in a crystal with a gap a charged one may cost less.", "An element's sites are numbered in the order in which the structure lists them.", "The values leave out spin–orbit coupling.", "The remaining notes are on the crystal's structure and ground state.", "The gap in r²SCAN+rVV10 is typically 20 to 30% too narrow, by our tests.", "With spin–orbit coupling a gap in r²SCAN+rVV10 is usually too narrow, so it needn't be nearer the real one than the gap without."], "caution": "The crystal's structure or ground state is in some doubt; see the notes after the results.", "values": {"formation_energy_with_its_atom_put_in_its_element_eV": 2.43, "the_same_with_no_atom_moved_eV": 2.47, "element_as": "solid I₂ (space group Cmce)", "change_of_net_moment_muB": 1.0}, "structure": {"cell": {"a": 15.795}, "sites": [["Cs", "24d", 0, 0.25, 0.25], ["Re", "24e", 0.1159, 0, 0], ["S", "32f", 0.1076, 0.1076, 0.1076], ["I", "8c", 0.25, 0.25, 0.25], ["I", "24e", 0.2928, 0, 0]], "relaxed_in": "r²SCAN+rVV10", "starting_structure": "a measured one from the Crystallography Open Database"}, "ground_state": {"method": "r²SCAN+rVV10", "program": "dft", "energy_above_hull_meV_per_atom": 0, "magnetic_order": "none"}, "notes_on_the_results": {"notes": ["Of the sites that DFT relaxed, the cheapest is I2.", "Relaxing moves the nearest atom, Re, by 0.03 Å outwards.", "The crystal's gap in r²SCAN+rVV10 is 2.68 eV, and the vacancy leaves 1.0 electrons in it, about 1.3 eV above the valence band. Further filled levels lie up to about 0.1 eV above the valence band.", "A learned potential (PET-OMat) gave DFT its first guesses, and looked for other minima only at other sites. A further starting structure for DFT, on one of the sites, had one anion moved into the empty site. That gave no clearly lower form. Also relaxed: I1 from its first guess, 0.41 eV higher (its largest move is Cs's 0.19 Å and its highest filled level lies about 2.6 eV above the valence band); I1 from a starting structure with an anion in the empty site, 3.08 eV higher (its largest move is S's 3.87 Å and its highest filled level lies about 0.6 eV above the valence band).", "The remaining notes are on the crystal's structure and ground state.", "The ground state's band edges weren't searched for again with spin–orbit coupling, so its gap with that may be too wide."]}, "run_times": {"this_property": ["The learned potential PET-OMat, relaxations of a supercell with a vacancy (83 atoms, 2 defect positions): 65 s on 16 vCPUs (AMD EPYC).", "r²SCAN+rVV10 relaxation in a fixed cell, 7 runs (4 k-points): from 58 s (83 atoms, spin-polarised, 4 steps) to 6.8 min (83 atoms, spin-polarised, 6 steps) on 16 vCPUs (Intel Xeon), summing to 18 min.", "r²SCAN+rVV10 single point, 8 runs (83 atoms, spin-polarised): from 63 s to 3.2 min (both of those: 4 k-points) on 16 vCPUs, summing to 13 min.", "r²SCAN+rVV10 single point, 2 runs (28 atoms): 30 s (12 k-points) and 41 s (27 k-points) on 4 vCPUs (Intel Xeon).", "Together these used 8.5 vCPU-hours.", "Its runs, timed or not, include those on the perfect crystal, but not any shared ones behind its element's energy."]}}